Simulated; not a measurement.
{"material": "amorphous Ge₀.₆Al₀.₄O₁.₁N₀.₄₇ on 4H-SiC", "family": "amorphous insulators on GaN and silicon carbide", "design": {"channel": "4H-SiC", "host": "Ge", "guest": "Al", "share": 0.4, "nitrogen": 0.3}, "what": "band alignment of amorphous Ge₀.₆Al₀.₄O₁.₁N₀.₄₇ on 4H-SiC(0001)", "method": "The line-up is the mean of 10 stacks in r²SCAN, and the insulator's edges are the median of 6 vibrating cells in dielectric-dependent PBE0. All were quenched with the learned potential PET-MAD. The channel's edges are HSE06's, with spin–orbit coupling. The code is our DFT code, but for the channel's lattice and spin–orbit shift and the permittivity, which are VASP's. The interfaces are abrupt, with no interlayer. A stack has a gap if r²SCAN gives it over 0.3 eV at its one k-point. The others are averaged in, and the barriers are unsound if they are the majority. The optical permittivity is from r²SCAN in VASP.", "check_against_measurements": {"summary": "Barriers for holes were compared with 18 photoemission values from three groups, mostly of simple oxides on GaN. A change of insulator within one group's values was 0.63 eV off, against 1.03 eV for predicting no change, but among the metal oxides alone it was hardly better than predicting no change. Barriers for electrons failed the same check (1.6 eV off, no better than no change), and oxynitrides, the interface's own dipole and the other properties are unchecked.", "properties": {"barrier for holes": {"bar": "missed, with an error in a change of 0.63 eV, where 0.5 was allowed and predicting no change gives 1.03", "least_change_taken_as_resolved": "0.65 eV"}}, "failed": {"barrier for electrons": "an error in a change of 1.63 eV, against a bar of 0.50 and 1.60 for predicting no change"}}, "known_limit": "Against 12 measured cases on GaN and SiC, ten of this method's conduction edges were within about 0.8 eV, as often high as low. MgO's was about 3 eV too low, and that of an oxide of Al and Ti 1.5 eV too high. So a change in the barrier for electrons between insulators was no better than predicting none.", "caveats": ["By our own rule, a cell is partly crystallised if its cations' strongest Bragg peak is over half a perfect crystal's. Glassy ones have 0.15 to 0.4 of it, and some lie between.", "The hybrid's gaps of these glasses can miss those of real films by about 2 eV either way. Silica's is 9.9 eV against a measured 8.9 (Afanas'ev and Stesmans, 2000), and MgO's barriers on GaN are 2.3 eV for holes and 0.1 for electrons, against a measured 1.2 and 2.8 (Supardan and colleagues, 2019)."], "percent_of_stacks_with_a_gap": 80.0, "channel_gap_ev": 3.137, "values": {"electron_barrier_ev": -0.175, "hole_barrier_ev": 2.161, "insulator_gap_ev": 5.123, "density_g_cm3": 3.638, "optical_permittivity": 3.116}, "standard_errors_of_sampling": {"electron_barrier_ev": 0.13, "hole_barrier_ev": 0.146, "insulator_gap_ev": 0.155, "density_g_cm3": 0.098, "optical_permittivity": 0.065}, "partly_crystallised_but_counted_with_the_rest": {"stacks": "0 of 10", "cells_of_the_glass": "0 of 6"}, "definitions": "The barrier for holes is the channel's valence edge less the insulator's, and that for electrons is the insulator's conduction edge less the channel's. By our own rule, the glass's valence edge passes over one filled level for every 20 anions, which in oxides usually puts it 0.2 to 0.7 eV under the highest, and with nitrogen can put it further. Its conduction edge passes over up to as many empty levels that are spread over fewer than ten atoms.", "run_times": ["r²SCAN and HSE06 on the channel's crystal in our DFT code (8 atoms): 8 s on 16 vCPUs (Intel Xeon).", "melt, quench and vibrations of the glass with PET-MAD, 6 runs (123 atoms): 1,290 to 2,899 s each on 4 vCPUs (AMD EPYC, Intel Xeon).", "r²SCAN relaxation of the glass in our DFT code, 6 runs (123 atoms): 88 to 394 s each on 16 vCPUs (AMD EPYC, Intel Xeon).", "levels of the glass in our DFT code, once with HSE06 and twice with dielectric-dependent PBE0, 6 runs (123 atoms): 463 to 954 s each on 16 vCPUs (AMD EPYC, Intel Xeon).", "melt and quench of the insulator on the channel with PET-MAD, 10 runs (294 atoms): 777 to 1,402 s each on 16 vCPUs (AMD EPYC, Intel Xeon).", "r²SCAN relaxation of the stack in our DFT code, 10 runs (390 atoms): 213 to 458 s each on 16 vCPUs (AMD EPYC, Intel Xeon)."]}